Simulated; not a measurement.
{"formula": "SiS", "space_group": "Cmc2_1", "property": "Seebeck coefficient against doping and temperature", "of": {"carriers": "electrons"}, "method": {"name": "Boltzmann equation at a constant relaxation time, on r²SCAN's bands with spin–orbit coupling and without rVV10", "program": "The DFT code and BoltzTraP2 26.3.1", "known_error": "In our tests on 18 doped crystals with gaps under 1 eV in r²SCAN, it missed 76 measured coefficients by 24 μV/K in the median, and nine in ten by under 100."}, "notes": ["BoltzTraP2 interpolated the bands from 296 k-points that symmetry leaves distinct, and misses further points near the edges by about 1 meV.", "The undoped values hang on the gap, and the coefficient above all on the assumption that electrons and holes have the same relaxation time. At 300 K they hold only for a perfect crystal, since a real one's defects can outnumber so few carriers.", "Each mass is that of one parabolic band with as many electrons and the same conductivity or Seebeck coefficient. Those are of the electrons alone, and count the undoped crystal's own among them.", "While one sign of carrier conducts, the coefficient depends on how the relaxation time changes with energy, and not on its length. The second set of values has scattering in proportion to the density of states, which in doped crystals missed measurements by more, nearly always falling short, and sometimes had the wrong sign.", "The highest power factor is sought among the dopings of 10¹⁷ to 10²¹ per cm³ that give the coefficient the carriers' own sign, and leave the Fermi level within 0.5 eV of the gap.", "Doping only moves the Fermi level in the static crystal's bands, which is crude at 10²¹ per cm³. Phonon drag and polarons are left out, and whether the crystal can be so doped or so heated isn't calculated."], "caution": "Some of these results are doubtful; see the notes after them.", "values": {"net_doping_per_cm3": [1e+18, 1e+19, 1e+20, 1e+21], "seebeck_coefficient_microvolt_per_K": {"300 K": [-426, -235, -89, null], "600 K": [-198, -313, -150, null], "900 K": [-87, -200, -188, null]}, "seebeck_coefficient_with_scattering_by_density_of_states_microvolt_per_K": {"300 K": [-367, -180, -50, null], "600 K": [-237, -261, -108, null], "900 K": [-137, -204, -149, null]}, "seebeck_coefficient_by_axis_microvolt_per_K": {"a": {"300 K": [-425, -234, -88, null], "600 K": [-358, -320, -148, null], "900 K": [-228, -278, -187, null]}, "b": {"300 K": [-407, -215, -49, null], "600 K": [218, -210, -91, null], "900 K": [263, 160, -105, null]}, "c": {"300 K": [-427, -236, -90, null], "600 K": [-201, -315, -152, null], "900 K": [-93, -205, -191, null]}}, "conductivity_over_relaxation_time_1e18_per_ohm_m_s": {"300 K": [0.088, 0.87, 8.1, null], "600 K": [0.23, 0.85, 7.8, null], "900 K": [1.1, 1.4, 7.6, null]}, "conductivity_over_relaxation_time_by_axis_1e18_per_ohm_m_s": {"a": {"300 K": [0.049, 0.48, 4.5, null], "600 K": [0.1, 0.46, 4.3, null], "900 K": [0.47, 0.68, 4.1, null]}, "b": {"300 K": [0.0098, 0.094, 0.65, null], "600 K": [0.043, 0.076, 0.5, null], "900 K": [0.24, 0.19, 0.41, null]}, "c": {"300 K": [0.2, 2.0, 19, null], "600 K": [0.54, 2.0, 19, null], "900 K": [2.7, 3.4, 18, null]}}, "undoped_seebeck_coefficient_microvolt_per_K": {"300 K": -111, "600 K": -79, "900 K": -70}, "undoped_seebeck_coefficient_with_scattering_by_density_of_states_microvolt_per_K": {"300 K": -297, "600 K": -157, "900 K": -125}, "undoped_seebeck_coefficient_by_axis_microvolt_per_K": {"a": {"300 K": -546, "600 K": -306, "900 K": -218}, "b": {"300 K": 433, "600 K": 314, "900 K": 270}, "c": {"300 K": -103, "600 K": -81, "900 K": -76}}, "undoped_conductivity_over_relaxation_time_1e18_per_ohm_m_s": {"300 K": 0.0025, "600 K": 0.21, "900 K": 1.1}, "undoped_conductivity_over_relaxation_time_by_axis_1e18_per_ohm_m_s": {"a": {"300 K": 0.00096, "600 K": 0.081, "900 K": 0.46}, "b": {"300 K": 0.00068, "600 K": 0.051, "900 K": 0.25}, "c": {"300 K": 0.006, "600 K": 0.49, "900 K": 2.7}}, "undoped_carriers_of_each_sign_per_cm3": {"300 K": 1.7e+16, "600 K": 1.5e+18, "900 K": 8.6e+18}, "fermi_level_above_the_conduction_band_bottom_eV": {"300 K": [-0.06, 0.01, 0.12, null], "600 K": [-0.14, -0.06, 0.1, null], "900 K": [-0.15, -0.11, 0.07, null]}, "conductivity_mass_in_electron_masses": {"300 K": [0.32, 0.32, 0.35, null], "600 K": [0.34, 0.34, 0.36, null], "900 K": [0.36, 0.36, 0.37, null]}, "seebeck_mass_in_electron_masses": {"300 K": [0.59, 0.6, 0.67, null], "600 K": [0.64, 0.64, 0.66, null], "900 K": [0.64, 0.64, 0.64, null]}, "highest_power_factor_over_relaxation_time_1e10_W_per_m_K2_s": {"300 K": 6.5, "600 K": 18, "900 K": 29}, "doping_at_that_power_factor_per_cm3": {"300 K": 7e+19, "600 K": 1e+20, "900 K": 2e+20}, "seebeck_coefficient_at_that_power_factor_microvolt_per_K": {"300 K": -109, "600 K": -140, "900 K": -148}, "gap_of_these_bands_eV": 0.35}, "structure": {"cell": {"a": 3.315, "b": 13.579, "c": 3.934}, "sites": [["Si", "4a", 0, 0.0483, 0], ["S", "4a", 0, 0.3506, 0.4758]], "relaxed_in": "r²SCAN+rVV10", "starting_structure": "a calculated one from the Alexandria database"}, "ground_state": {"method": "r²SCAN+rVV10", "program": "dft", "energy_above_hull_meV_per_atom": 76, "magnetic_order": "none"}, "notes_on_the_results": {"notes": ["The undoped crystal's own electrons and holes change the coefficient by 10 μV/K or more up to 10¹⁹ per cm³ at 600 K and up to 10¹⁹ at 900 K, and the second set's often at heavier doping and lower temperature too. Those values hang on the gap, and on giving electrons and holes the same relaxation time. r²SCAN usually makes a gap too narrow. HSE06 gives these bands a gap of 0.83 eV.", "The bands have a gap of 0.35 eV, against a gap of 0.36 eV without spin–orbit coupling.", "Within 0.3 eV of their bottom, the conduction bands have minima at Γ (one valley).", "A null Seebeck coefficient at one doping is where the Fermi level would lie over 0.5 eV beyond the gap, which wasn't calculated.", "The values without an axis are for grains of all orientations side by side. It can conduct under 5% as well along b as it does at best, so the coefficient there is of little use, and a few carriers of the other sign can set it.", "The remaining notes are on the crystal's structure and ground state.", "In r²SCAN+rVV10, a gap as narrow as this crystal's is often half the real one, or less."]}, "run_times": {"this_property": ["r²SCAN single point, 2 runs (4 atoms): 5 s (144 k-points) and 6 s (450 k-points) on 4 vCPUs (AMD EPYC).", "r²SCAN single point with band energies, 2 runs (4 atoms, 280 k-points): 4 s (bands at 17 k-points) and 9 s (bands at 240 k-points) on 4 vCPUs (AMD EPYC).", "r²SCAN+SOC single point with band energies, 3 runs (4 atoms, 216 k-points): from 5 s (bands at 83 k-points) to 8 s (bands at 96 k-points) on 16 vCPUs (AMD EPYC), summing to 18 s.", "r²SCAN+SOC single point with band energies (4 atoms, 216 k-points, bands at 4 k-points): 11 s on 4 vCPUs (AMD EPYC).", "BoltzTraP2, band interpolation and Boltzmann transport (4 atoms, 6 bands, 296 irreducible k-points): 24 s on 4 vCPUs (Intel Xeon).", "BoltzTraP2, band interpolation and search for valleys (4 atoms, 6 bands, 296 irreducible k-points): 23 s on 4 vCPUs (Intel Xeon).", "Together these used 10 vCPU-minutes."]}}